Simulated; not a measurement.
{"formula": "Ca3EuTi4O12", "space_group": "Pm", "property": "relaxed structure and formation energy", "method": {"name": "r²SCAN", "program": "dft", "known_error": "On oxides and halides in our tests, it missed measured formation enthalpies by 0.07 eV per atom and volumes by 1% on average. Its competing phases and elements may have used any of our builds. Put on one zero, their energies agreed within 0.13 meV per atom in nine of ten, but about one magnetic run in fifty ended in another state."}, "notes": ["A learned potential took the relaxation's first steps, and DFT finished it. No distortion of lower symmetry was looked for, except any that an order of spins or orbitals brings, so the crystal may be unstable against one.", "The hull is built from a list of measured and predicted phases of these elements, in the same method. Most of those were relaxed by a learned potential and then loosely by DFT, which in a few left the potential's cell as it was.", "In our tests the cohesive energies of 22 transition metals missed by 0.4 eV per atom on average, and a compound carries its elements' errors in proportion.", "A label such as Ca1 counts that element's sites, in the structure's order.", "Our list of phases has no other structure of this formula, so none was compared.", "r²SCAN can make the volume of a compound of divalent Eu 5% too small.", "r²SCAN can choose the wrong magnetic order in a metal."], "caution": "Some of these results are doubtful; see the notes after them.", "values": {"formation_energy_eV_per_atom": -3.452, "energy_above_hull_meV_per_atom": 0, "cohesive_energy_eV_per_atom": 6.51, "band_gap_eV": 0.0, "states_at_fermi_level_per_eV_per_atom": 0.14, "unenhanced_sommerfeld_coefficient_mJ_per_K2_per_mol_of_atoms": 0.33, "density_g_per_cm3": 4.81, "volume_Å3_per_atom": 11.31, "magnetic_order": "antiferromagnetic", "kind_of_order_is_decided_in_this_method": false, "net_moment_μB_per_formula_unit": 0.0, "dimensions_of_bonding": 3, "is_polar": true, "nearest_neighbours_Å": {"Ti–O": 1.94, "Ca–O": 2.35, "Eu–O": 2.42}, "neighbours": {"Ca1 and Ca2": "10 O (8 at 2.35 to 2.69 and 2 at 3.07 to 3.10 Å) [2 more O at 3.21 to 3.29 Å]", "Ca3": "8 O at 2.35 to 2.70 Å [2 more O at 3.07 to 3.10 Å]", "Eu": "10 O (8 at 2.42 to 2.68 and 2 at 3.02 Å) [2 more O at 3.27 Å]", "Ti1 and Ti2": "6 O at 1.94 to 1.98 Å [TiO₆ octahedron]", "O1 and O2": "2 Ti at 1.94 to 1.95 Å (154 to 156° apart) and 4 Ca (2 at 2.35 to 2.47 and 2 at 3.07 to 3.10 Å)", "O3": "2 Ti at 1.98 Å (156° apart), 1 Ca at 2.35 Å and 2 Eu at 2.53 and 3.02 Å", "O4": "2 Ti at 1.97 Å (159° apart), 1 Eu at 2.42 Å and 1 Ca at 2.42 Å", "O5 and O8": "2 Ti at 1.96 to 1.97 Å (156 to 158° apart), 2 Ca at 2.39 to 2.65 Å and 1 Eu at 2.43 to 2.68 Å", "O6": "2 Ti at 1.96 and 1.97 Å (155° apart) and 3 Ca (1 at 2.38, 1 at 2.58 and 1 at 2.70 Å)", "O7": "2 Ti at 1.97 Å (154° apart), 2 Ca at 2.38 and 2.69 Å and 1 Eu at 2.60 Å"}, "shortest_distances_of_other_pairs_Å": {"Ca–Ti": 3.14, "Eu–Ti": 3.18, "Ca–Eu": 3.76, "Ca–Ca": 3.77, "Ti–Ti": 3.79}, "lowest_mixture_of_other_formulas": [{"formula": "CaTiO3", "space_group": "Pnma", "share_of_atoms": 0.5, "formation_energy_eV_per_atom": -3.447, "structure_is_from": "the Materials Project"}, {"formula": "CaEuTi2O6", "space_group": "Pmn2_1", "share_of_atoms": 0.5, "formation_energy_eV_per_atom": -3.457, "structure_is_by_analogy": true}], "energy_above_that_mixture_meV_per_atom": 0}, "structure": {"cell": {"a": 5.398, "b": 7.667, "c": 5.468, "beta": 90.06}, "sites": [["Ca", "1a", 0, 0, 0], ["Ca", "1a", 0.4857, 0, 0.5041], ["Ca", "1b", 0.5014, 0.5, 0.5828], ["Eu", "1b", 0.9841, 0.5, 0.0796], ["Ti", "2c", 0.4918, 0.2474, 0.0425], ["Ti", "2c", 0.9926, 0.248, 0.5421], ["O", "1a", 0.5693, 0, 0.0653], ["O", "1a", 0.9181, 0, 0.5554], ["O", "1b", 0.0681, 0.5, 0.5345], ["O", "1b", 0.4282, 0.5, 0.0202], ["O", "2c", 0.2024, 0.2116, 0.2517], ["O", "2c", 0.28, 0.2086, 0.7547], ["O", "2c", 0.703, 0.2909, 0.3303], ["O", "2c", 0.7786, 0.2826, 0.8268]], "relaxed_in": "r²SCAN", "before_relaxation": {"source": "a guess, made by putting other elements into another crystal's structure, and relaxing or resizing it with learned potentials", "space_group": "Pm", "cell": {"a": 5.392, "b": 7.679, "c": 5.488, "beta": 90.12}, "sites": [["Ca", "1a", 0, 0, 0], ["Ca", "1a", 0.4855, 0, 0.5043], ["Ca", "1b", 0.5017, 0.5, 0.5844], ["Eu", "1b", 0.9846, 0.5, 0.0822], ["Ti", "2c", 0.4917, 0.2473, 0.0432], ["Ti", "2c", 0.9928, 0.2478, 0.5428], ["O", "1a", 0.5682, 0, 0.066], ["O", "1a", 0.9179, 0, 0.5579], ["O", "1b", 0.0677, 0.5, 0.5323], ["O", "1b", 0.4252, 0.5, 0.0219], ["O", "2c", 0.2009, 0.2115, 0.2519], ["O", "2c", 0.2808, 0.2091, 0.7544], ["O", "2c", 0.7017, 0.2906, 0.3313], ["O", "2c", 0.7793, 0.284, 0.8284]]}}, "notes_on_the_results": {"notes": ["The states at the Fermi level are averaged over about 0.1 eV. Its bands overlap so little that this average may be what gives it most of them, so they and the Sommerfeld coefficient are only rough.", "Through its 10 O, Ca1 shares faces with 2 Ca and 4 Ti, edges with 2 Ca, 2 Eu and 4 Ti, and corners with 8 Ca. Through its 10 O, Ca2 shares faces with 2 Ca and 4 Ti, edges with 4 Ca and 4 Ti, and corners with 4 Ca and 4 Eu. Through its 8 O, Ca3 shares faces with 1 Eu and 2 Ti, edges with 2 Ca, 2 Eu and 4 Ti, and corners with 4 Ca, 1 Eu and 2 Ti. Through its 10 O, Eu shares faces with 1 Ca and 4 Ti, edges with 4 Ca and 4 Ti, and corners with 5 Ca and 4 Eu. Through its 6 O, Ti1 shares faces with 3 Ca and 1 Eu, edges with 2 Ca and 1 Eu, and corners with 1 Ca and 6 Ti (Ti–O–Ti 154 to 159°). Through its 6 O, Ti2 shares faces with 2 Ca and 1 Eu, edges with 4 Ca and 1 Eu, and corners with 6 Ti (Ti–O–Ti 154 to 158°).", "The formation energy is relative to fcc Ca, distorted bcc Eu (antiferromagnetic in r²SCAN), ω-Ti (lower in r²SCAN than its usual form) and O₂ molecules.", "The relaxed crystal is itself among the listed phases, one built by analogy with a form of Ca₃YTi₄O₁₂.", "The magnetic order is undecided, since the lowest states are too close to rank with confidence.", "Any gap is under 0.05 eV, as the valence and conduction bands touch or nearly do. r²SCAN puts europium's filled 4f states too high, which often closes a gap. In that functional the crystal's electrons nearly fill whole bands, so the real one may well be a semiconductor."]}, "run_times": {"relaxation_and_ground_state": ["The learned potential PET-OMat, first guess at the structure, which DFT may not use (20 atoms): 10 s on 4 vCPUs (Intel Xeon).", "r²SCAN single point (20 atoms, 36 k-points, spin-polarised): 40 s on 4 vCPUs (Intel Xeon).", "r²SCAN single point, 19 runs (spin-polarised): from 11 s (20 atoms, 144 k-points, light settings) to 2.1 min (40 atoms, 72 k-points, light settings) on 16 vCPUs, summing to 16 min.", "r²SCAN relaxation (20 atoms, 180 k-points, spin-polarised, 5 steps): 2.0 min on 16 vCPUs (Intel Xeon).", "r²SCAN single point with band energies, 2 runs (40 atoms, 225 k-points, spin-polarised): 75 s (bands at 10 k-points) and 5.9 min (bands at 131 k-points) on 16 vCPUs.", "Together these used 6.8 vCPU-hours."]}}